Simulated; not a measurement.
{"formula": "VGa12Al6", "space_group": "R-3", "property": "plasma frequency and Fermi velocity", "method": {"name": "r²SCAN", "program": "The DFT code and BoltzTraP2 26.3.1", "known_error": "In our tests on 28 metals, its plasma frequencies missed the measured ones by 13% in the median and were mostly too high, most of all in the magnets Fe and FeSn, at 1.7 and 2.6 times the measured."}, "notes": ["BoltzTraP2 interpolated the bands from 2446 irreducible k-points. The sums over the Fermi surface are at 300 K, without spin–orbit coupling. The plasma frequency is Drude's, unscreened. All electrons are taken to have one mean free path λ, which isn't calculated. Correlations that make electrons heavier are left out."], "caution": "The crystal's structure or ground state is in some doubt; see the notes after the results.", "values": {"plasma_frequency_eV": 4.31, "rms_fermi_velocity_1e5_m_per_s": 7.02, "resistivity_times_mean_free_path_1e-16_ohm_m2": 19.6, "lowest_plasma_frequency_eV": 4.28, "highest_plasma_frequency_eV": 4.36, "resistivity_times_mean_free_path_along_best_axis_1e-16_ohm_m2": 19.2, "resistivity_times_mean_free_path_along_worst_axis_1e-16_ohm_m2": 19.7}, "structure": {"cell": {"a": 10.611, "c": 10.236}, "sites": [["V", "3a", 0, 0, 0], ["Ga", "18f", -0.0455, 0.1273, 0.7909], ["Ga", "18f", 0.0087, 0.2012, 0.4193], ["Al", "18f", 0.056, 0.5727, 0.6203]], "relaxed_in": "r²SCAN", "starting_structure": "a calculated one from the Alexandria database"}, "ground_state": {"method": "r²SCAN", "program": "dft", "energy_above_hull_meV_per_atom": 75, "magnetic_order": "none"}, "notes_on_the_results": {"notes": ["The plasma frequency is 4.28 eV in the ab plane and 4.36 along c, with a root mean square of 4.31. On their own k-mesh, these sums have 0.25 states per eV and atom at the Fermi level.", "The resistivity times λ is 19.7 × 10⁻¹⁶ Ω m² in the ab plane and 19.2 along c, with a harmonic mean of 19.6.", "The remaining notes are on the crystal's structure and ground state.", "The crystal's relaxation moved far from the starting structure."]}, "run_times": {"this_property": ["r²SCAN single point with band energies, 10 runs (19 atoms, 160 k-points): from 12 s (bands at 120 k-points) to 2.5 min (bands at 1,223 k-points) on 16 vCPUs, summing to 9.6 min.", "BoltzTraP2, band interpolation and Boltzmann transport, 5 runs (19 atoms, 7 bands): from 2 s (46 irreducible k-points) to 28 s (2,446 irreducible k-points) on 4 vCPUs (AMD EPYC), summing to 43 s.", "Together these used 2.6 vCPU-hours."]}}